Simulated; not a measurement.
{"formula": "Pt3Si", "space_group": "Pnma", "property": "dilute substitutional solute", "of": {"solute": "As"}, "method": {"name": "r²SCAN supercell, relaxed in a fixed cell and corrected for its strain", "program": "dft", "known_error": "In pure non-magnetic metals, plain r²SCAN missed 22 measured heats of solution by 0.13 eV on average and up to 0.5, 32 changes of volume by 0.6 Å³ and up to 3.8, with transition metals' the worst, and 18 bindings with a vacancy by 0.07 eV and up to 0.2, and all three heats at saturation were 0.3 to 0.7 eV too high; no compound was checked."}, "notes": ["One atom of As took the place of one of Si or Pt in a supercell of 64 atoms that repeats every 11.0 Å, and the atoms were relaxed in the fixed cell. Each of three unlike sites was calculated.", "An element's sites are numbered in the order in which the structure lists them.", "The values leave out spin–orbit coupling."], "structure": {"cell": {"a": 5.656, "b": 7.574, "c": 5.54}, "sites": [["Pt", "4c", 0.0043, 0.25, 0.0796], ["Pt", "8d", 0.1807, 0.0482, 0.6867], ["Si", "4c", 0.4127, 0.25, -0.0023]], "relaxed_in": "r²SCAN", "starting_structure": "a calculated one from the Materials Project"}, "values": {"replaces": "Si", "heat_of_solution_from_its_element_eV": -0.47, "chemical_potential_of_the_replaced_atom_for_that_heat_from_its_element_eV": -2.41, "heat_of_solution_at_saturation_eV": 0.47, "change_of_volume_Å3_per_solute_atom": 4.0}, "ground_state": {"method": "r²SCAN", "program": "dft", "energy_above_hull_meV_per_atom": 72, "magnetic_order": "none"}, "notes_on_the_results": {"notes": ["Its heat of solution on Si is −0.47 eV, counted from black As (space group Cmce, not its usual form), so dissolving it gives off heat. By these energies the host lies above a mixture of other phases, and so can't grow in equilibrium. The conditions that those would set stand in for its growth, with a chemical potential, counted from the element at 0 K, of −2.41 eV for Si. The heat would be 1.84 eV on Pt1 and 2.03 eV on Pt2. At saturation the heat on Si is 0.47 eV, with chemical potentials, counted from the elements at 0 K, of −0.94 eV for As and −2.41 eV for Si, in equilibrium with solid Pt₅Si₂ from our own calculations and solid Pt₅As₂ (structure by analogy). That heat depends on how stable solid Pt₅Si₂ and solid Pt₅As₂ really are, for which only a predicted structure was used. The higher the heat at saturation, the less dissolves. The host lies 72 meV per atom above its competing phases of other formulas, and is taken as level with them for the chemical potentials, which is a convention: setting them by the host and some of those phases could move a heat by many times that much.", "With the As on Si, relaxing moves the nearest atoms: 8 Pt by 0.06 Å outwards on average. The As ends 0.04 Å off the site, and as nearest neighbours has 8 Pt at 2.41 to 2.72 Å. By the cell's stress and the host's bulk modulus, each atom of As would swell the crystal by 4.0 Å³, or 27% of a mean atom's volume. This state has no moments, and no run started with one on the solute.", "On Pt1 the As would change the volume by +5.4 Å³, and has 6 Pt at 2.53 to 2.77 Å and 2 Si at 2.60 to 2.81 Å. On Pt2 it would change the volume by +5.9 Å³, and has 6 Pt at 2.53 to 2.81 Å and 3 Si at 2.76 to 2.94 Å.", "No site between the atoms was calculated. Each cell was relaxed again after the As had been pushed 0.3 Å off its place, so that no symmetry could hold it. That gained no more than 0.02 eV. A lower form may still have been missed. Zero-point motion and the entropy of vibrations are left out."]}, "run_times": {"this_property": ["Choice of a supercell: 3 s on 16 vCPUs (AMD EPYC).", "r²SCAN single point (16 atoms, 576 k-points): 18 s on 16 vCPUs (AMD EPYC).", "r²SCAN single point, 8 runs: from 17 s (16 atoms, 576 k-points) to 4.8 min (64 atoms, 144 k-points) on 16 vCPUs (AMD EPYC), summing to 15 min.", "r²SCAN relaxation in a fixed cell, 9 runs (64 atoms, 16 k-points): from 43 s (4 steps) to 2.0 min (6 steps) on 16 vCPUs, summing to 11 min.", "Together these used 6.9 vCPU-hours.", "Its runs, timed or not, include those on the perfect crystal, but not any shared ones behind its elements' energies and its competing phases."]}}